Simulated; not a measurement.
{"formula": "La3Co3Sb", "space_group": "P2_1/m", "property": "magnetic ground state among collinear orders", "method": {"name": "r²SCAN", "program": "dft", "known_error": "On metals of V to Ni other than oxides and halides in our tests, it told rightly whether a magnet has a net moment or is an antiferromagnet in 82 of 96, made strong magnets' net moments 14% too large on average, and gave moments to 13 of 22 that have no magnetic order. Its competing phases and elements may have used any of our builds. Put on one zero, their energies agreed within 0.13 meV per atom in nine of ten, but about one magnetic run in fifty ended in another state."}, "notes": ["The moments are spins alone, and a site's is that within a sphere whose radius is about 0.4 of its atom's shortest bond.", "A label such as La2 counts that element's sites, in the structure's order.", "The values with spin–orbit coupling rest on a further run, with no atom moved and the spins started along c. All the others leave it out.", "r²SCAN puts the magnetic metals Cr, Fe and Co too low in energy beside many of their compounds, so one that has been made can seem unstable, most of all where that element is among its competing phases.", "Plain r²SCAN's moments in the antiferromagnetic metals that we tested were about right where the measured ones are large, but 1 to 2 μB too high where those are about 2 μB or less. Plain r²SCAN also gives moments, small or large, to many metals that have no magnetic order."], "caution": "Some of these results are doubtful; see the notes after them.", "values": {"magnetic_order": "antiferromagnetic", "kind_of_order_is_decided_in_this_method": true, "net_moment_μB_per_formula_unit": 0.0, "site_moments_μB": {"La2": [0.17, -0.17], "La1": [0.14, -0.14], "La3": [0.18, -0.18], "Co1": [1.74, -1.74], "Co2": [1.69, -1.69], "Co3": [1.73, -1.73]}, "with_spin_orbit": {"sizes_of_spin_moments_μB": {"La": 0.16, "Co": 1.72}}, "without_it_on_the_same_k_points": {"sizes_of_spin_moments_μB": {"La": 0.16, "Co": 1.72}}, "list_of_orders": [{"order": "the ground state's order (spins opposed in none of the Co–Co pairs at 2.29 Å, none at 2.55 Å and 2/3 at 7.28 Å)", "energy_meV_per_magnetic_atom": -3.2}, {"order": "parallel spins", "energy_meV_per_magnetic_atom": 0}, {"order": "spins opposed in none of the Co–Co pairs at 2.29 Å, half at 2.55 Å and half at 7.28 Å", "energy_meV_per_magnetic_atom": 88}, {"order": "spins opposed in 2/3 of the Co–Co pairs at 2.29 Å, 2/3 at 2.55 Å and 1/3 at 7.28 Å (0.8 to 1.6 μB on Co)", "energy_meV_per_magnetic_atom": 121}]}, "structure": {"cell": {"a": 9.452, "b": 4.384, "c": 9.604, "beta": 119}, "sites": [["La", "2e", 0.0704, 0.25, 0.3924], ["La", "2e", 0.3155, 0.25, 0.9325], ["La", "2e", 0.6122, 0.25, 0.682], ["Co", "2e", 0.1357, 0.25, 0.1394], ["Co", "2e", 0.8649, 0.25, 0.0123], ["Co", "2e", 0.9733, 0.25, 0.8486], ["Sb", "2e", 0.6664, 0.25, 0.3311]], "relaxed_in": "r²SCAN", "starting_structure": "a calculated one from the Alexandria database"}, "ground_state": {"method": "r²SCAN", "program": "dft", "energy_above_hull_meV_per_atom": 124}, "notes_on_the_results": {"notes": ["By their coarse meshes of k-points, the list's energies can be several meV off.", "The crystal's relaxation began in space group P6_3/m with 14 atoms in the primitive cell, and didn't keep that symmetry.", "Spins are parallel out to 7.11 Å, and opposed in all of the Co2–Co2 pairs at 7.13 Å and in all of the Co3–Co3 pairs at 7.29 Å. The spins form (1 0 −1) layers 1.1 to 6.0 Å apart, three up and three down.", "This is the lowest state found from 12 collinear starts. The list's distances and energies, per Co, are from rougher runs with fewer k-points, on the structure to which parallel spins first relaxed. With the two compared states relaxed and with the full k-points, this state lies 6.3 meV per Co below parallel spins. The list leaves out further states, from +121 up.", "Parallel spins gain 9.2 meV per Co by a distortion that changes the crystal's symmetry, to which an opposed order led, and the comparison allows for that."]}}